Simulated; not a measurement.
{"series": "The intrinsic stacking fault on (1 1 1) in fcc Ag(1−x)Zn(x)", "what_changes": "the composition", "about": "These values are gathered from the members' own records, and the series may have further members that aren't given here. A pair of members is compared in the methods that have both. The methods disagree on it if two put it in opposite orders, each by more than any stated margin, and it's otherwise too close to tell if one is within that margin. Signs are counted likewise. A percentage is null where the mean size is within the margin. Agreement between methods doesn't show that they're right.", "quantities": [{"quantity": "the fault's energy, in mJ/m²", "methods_and_checks": ["r²SCAN relaxed a member in the DFT code, with plane waves and PAW, and any other functional is a single point on that structure, scaled to its own volume but for HSE06 and TASK. The changes from the pure host missed their check against six measured alloys, of Cu, Ag, Ni and Ge. All fell, as measured, but five fell too far, and the median error was 91% (19 mJ/m²). In Cu that can take the energy below zero, where the measured ones stay positive. The one semiconductor was GeSi, whose measured change is within its own error. Real alloys needn't be random."], "members": [{"member": "x = 0", "r2SCAN": 15.8, "PBEsol": 21.2, "RPBE": 10.4}, {"member": "x = 0.083", "note": "Its 3 quasirandom cells span 0.3 mJ/m².", "r2SCAN": 12.2, "PBEsol": 15.7, "RPBE": 8.1}, {"member": "x = 0.167", "note": "Its 3 quasirandom cells span 2.4 mJ/m².", "r2SCAN": 7.5, "PBEsol": 2.4, "RPBE": 5.5}, {"member": "x = 0.25", "note": "Its 3 quasirandom cells span 4.2 mJ/m².", "r2SCAN": 0.7, "PBEsol": -6.0, "RPBE": 1.9}], "agreement": {"margin": 3.0, "all methods": {"on_each_member's_sign": {"agree": 2, "disagree": 0, "too_close_to_tell": 2}, "on_each_pair's_order": {"agree": 4, "disagree": 0, "too_close_to_tell": 2}}, "PBEsol against r2SCAN": {"on_each_member's_sign": {"agree": 2, "disagree": 0, "too_close_to_tell": 2}, "on_each_pair's_order": {"agree": 6, "disagree": 0}, "mean_difference": -0.725, "mean_absolute_difference_as_percent_of_the_mean_size": 57.2, "mean_absolute_difference_in_changes_between_members_as_percent_of_their_mean_size": 89.8}, "RPBE against r2SCAN": {"on_each_member's_sign": {"agree": 3, "disagree": 0, "too_close_to_tell": 1}, "on_each_pair's_order": {"agree": 4, "disagree": 0, "too_close_to_tell": 2}, "mean_difference": -2.58, "mean_absolute_difference_as_percent_of_the_mean_size": 35.1, "mean_absolute_difference_in_changes_between_members_as_percent_of_their_mean_size": 43.8}}}]}